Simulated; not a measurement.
{"property": "capture of carriers at a defect's level", "host": "α-quartz SiO₂", "formula": "SiO2", "space_group": "P3_221", "defect": "Mg on a site of Si next to an interstitial Li", "symbol": "Mg_Si–Li_i", "level": "(+1/0)", "series": ["Capture at the levels of Mg_Si–Li_i in α-quartz SiO₂", "Capture at the (+1/0) level of Mg_Si in α-quartz SiO₂, alone and with a neighbouring defect", "Capture at the (+1/0) level of Li_i in α-quartz SiO₂, alone and with a neighbouring defect"], "method": "Every value is calculated by DFT, and not measured, in our plane-wave PAW DFT code. Each is under its method's name: the screened hybrid HSE06; DD-r²SCAN, which is r²SCAN with a share of 1/ε∞ = 0.417 of unscreened exact exchange; the middle-range hybrid HISS; or plain r²SCAN, whose gap is too narrow. The cell has 144 sites, on r²SCAN's lattice, with one mean-value k-point and smooth cutoffs centred on 510 eV (HSE06 and HISS) and 540 eV (DD-r²SCAN and r²SCAN). Each charge's start came from a search of many sites, shapes and spins in r²SCAN and HSE06, on an earlier build. HSE06 relaxed those starts. To find two states that a downhill path joins, one charge's structure is then given the other charge and relaxed. Each method relaxed both states at those spins, and followed each along the line through the minima, with closed shells kept unpolarised. Lower electronic states were searched for at both minima's structures, and not at the other points. The points take a looser SCF tolerance than the default, which moved a test's energy by under 0.2 meV. Where the carrier leaves its orbital on the defect, the difference of the two curves is extended as a straight line. Levels have Kumagai and Oba's correction (Phys. Rev. B 89, 195205), and count from that method's own band edges. The ions beyond the cell are added, as a second vibration that a point charge displaces, to the relaxation energies, Huang–Rhys factors, light, barriers and cross-sections. Cross-sections follow Alkauskas, Yan and Van de Walle (Phys. Rev. B 90, 075202), on each method's anharmonic curves. All take HSE06's electron–phonon coupling with the bands within 26 meV of the edge, uncorrected for the cell's charge, and a point charge's Sommerfeld factor at HSE06's harmonic mean mass. That analysis is by our own code. There is no spin–orbit coupling, dispersion term, vibrational entropy or narrowing of the gap by vibrations.", "lab_check": {"result": "This kind missed most of the marks that were set before it was compared with measurements. Only its levels passed. The figures are HSE06's, mostly for Si, Ge and GaN, and no gate oxide or silicon nitride was checked.", "levels": "Passed in HSE06 and DD-r²SCAN, and missed in the other two. 55 of 57 were found, and missed by 0.13 eV on average (10% of the gap), and by up to 0.67. DD-r²SCAN's missed by 0.13, HISS's by 0.18 and r²SCAN's by 0.28. Differences within a host missed by 0.14 eV, which is 90% of their mean size, though those over 0.2 eV had the right sign in 93% of pairs. The only three in oxides (Ga₂O₃ and ZnO) were all about 0.4 eV too shallow (34 to 71% of their depth). HSE06's gaps of GaN and AlN are 8% too narrow, and the other hybrids' 5 to 16% too wide. Oxides' gaps may be further off.", "relaxation_energies": "Missed. 20 were too large by 0.17 eV on average (53% of the measured mean), as an offset and not a factor, and the other hybrids' were larger still. In GaN about 0.07 eV of that comes from how the measured ones are defined. Changes within a host were good to 28%, and those over 0.1 eV had the right sign in 96% of pairs. Ten phonon energies were 37% too low, largely as they leave out the ions beyond the cell.", "light": "Missed. All 16 energies were too low, by 0.45 eV on average (17%; DD-r²SCAN's missed by 12% and HISS's by 11%) and by up to 1.3 in ZnO, though changes over 0.2 eV within a host all had the right sign. Ten widths in GaN were within 11% on average, but their order was unreliable.", "cross_sections": "Missed badly. 30 of 44 got a value. The 16 that release under three times their relaxation energy were off by a median factor of 10, and by up to 10⁵. The other 14 were off by a median factor of about 6,000, and by up to 10¹⁰ or more, nearly all too low, as were all 7 at attractive centres.", "barriers": "Missed. The cross-sections' own had a value for only 11, which missed by 0.02 eV on average, or as much as their size. Of the 16 classical barriers on the curves, 8 were under 0.1 eV, and the rest were 0.12 to 2.3 eV. So a high barrier or a small cross-section here doesn't show that the real capture is slow."}, "known_error": "A random sample, of 69 levels of 25 defects, was repeated in HSE06 in a cell about twice as large, at one k-point. In gaps over 2 eV the levels moved by 0.3% of the gap on average, the relaxation energies by 1.5% of their mean and the barriers by 5% of theirs. In narrower gaps those were 1.3%, 7% and 27%, the last mostly in a few cases. Cross-sections typically moved under twofold, but at worst by over 10⁵ (in Ge). By the later, fuller set of those repeats, about one in nine distances between the minima, and one in seven Huang–Rhys factors, moved by 10% or more. Searching 26 crossings in all coordinates changed their barriers by about 20% of their mean, and lowered 5 by over 0.1 eV. In a small cell, VASP's HSE06 repeated 172 sums of the two relaxation energies to 0.3% of their mean in the wider gaps, and to 0.5% in the narrower. In one more it ended in another electronic state, and was 55% higher. A barrier that rests on an extended curve is rough. Searching 61 defects again, with three times the random moves, found a lower state at 7 of their 183 stable charges (4%).", "definitions": "Q is the mass-weighted distance along the straight line from the higher charge's minimum (x = 0) to the lower's (x = 1). A charge's relaxation energy is its energy at the other's structure above its own minimum. Its phonon energy is from the cell's curvature along Q about that minimum, and its Huang–Rhys factor counts the phonons in its relaxation. A barrier on the curves is the least classical energy at which the two states meet, with the carrier at its band's edge. Tunnelling or a crossing off the line can make a real activation energy far lower, and a repulsive centre's field adds to it. Marcus's is (released − λ)²/4λ, for the mean relaxation energy λ, where the two are within twofold. A capture is inverted if it releases more than the final charge's relaxation energy. Light's energies are vertical ones, between the level and that band's edge. They're given where they lie in the gap and both charges keep the carrier on the defect, and don't show that it glows. A width is at half height, for a Gaussian. It takes one vibration along the line for all those in the cell, and so is narrower than they would give wherever soft and stiff ones both take part. A cross-section is for direct capture by many phonons alone, into one final structure, and is the coefficient over √(3kT/m), with the density-of-states mass. It leaves out capture through excited or hydrogen-like states, other vibrations, Auger capture and light, so a real one can be far larger. The carrier is taken to be in its band, though many oxides trap holes by themselves. A host's atom between the sites, with an empty site beside it, has sometimes just swung aside by about 1 Å, with its bonds whole. A small v is a vacancy.", "notes_with_values_in_HSE06_unless_they_name_another_method": ["Some of these results are doubtful; see the notes after them."], "band_gap_eV": {"HSE06": 7.82, "DD-r²SCAN": 10.58, "HISS": 8.97, "r²SCAN": 6.61}, "level_above_valence_band_eV": {"HSE06": 1.15, "DD-r²SCAN": 2.93, "HISS": 1.79, "r²SCAN": 0.32}, "distance_between_the_minima_u½Å": {"HSE06": 2.08, "DD-r²SCAN": 2.09, "HISS": 2.1, "r²SCAN": 1.32}, "longest_move_of_an_atom_Å": {"HSE06": 0.17, "DD-r²SCAN": 0.17, "HISS": 0.17, "r²SCAN": 0.09}, "part_of_each_relaxation_energy_from_ions_beyond_the_cell_eV": 0.33, "states": [{"charge": 1, "net_spin_μB": 2, "structure_in_HSE06": "One Li lies between the sites, with 4 O at 1.89 to 2.04 Å and 1 Mg at 2.58 Å. One Mg lies on a 4-fold site of Si, with 4 O at 1.87 to 1.96 Å and 1 Li at 2.58 Å. Those two atoms are 2.58 Å apart.", "relaxation_energy_eV": {"HSE06": 1.13, "DD-r²SCAN": 1.51, "HISS": 1.45, "r²SCAN": 0.56}, "phonon_energy_meV": {"HSE06": 41, "DD-r²SCAN": 45, "HISS": 44, "r²SCAN": 35}, "Huang_Rhys_factor": {"HSE06": 22.0, "DD-r²SCAN": 29.0, "HISS": 28.0, "r²SCAN": 9.2}}, {"charge": 0, "net_spin_μB": 1, "structure_in_HSE06": "One Li lies between the sites, with 4 O at 1.86 to 2.07 Å and 1 Mg at 2.59 Å. One Mg lies on a 4-fold site of Si, with 4 O at 1.83 to 2.00 Å and 1 Li at 2.59 Å. Those two atoms are 2.59 Å apart.", "relaxation_energy_eV": {"HSE06": 1.12, "DD-r²SCAN": 1.62, "HISS": 1.59, "r²SCAN": 0.69}, "phonon_energy_meV": {"HSE06": 49, "DD-r²SCAN": 53, "HISS": 52, "r²SCAN": 41}, "Huang_Rhys_factor": {"HSE06": 19.0, "DD-r²SCAN": 27.0, "HISS": 27.0, "r²SCAN": 11.0}}], "electron_capture": {"reaction": "Mg_Si–Li_i(+1) + e⁻ → Mg_Si–Li_i(0)", "centre": "attractive", "energy_released_eV": {"HSE06": 6.67, "DD-r²SCAN": 7.65, "HISS": 7.18, "r²SCAN": 6.28}, "barrier_rests_on_an_extended_curve_in": "HSE06, DD-r²SCAN and HISS", "barrier_on_the_curves_eV": {"HSE06": "over 2.5", "DD-r²SCAN": "over 2.5", "HISS": "over 2.5", "r²SCAN": "over 2.5"}, "Marcus's_barrier_eV": {"HSE06": "over 2.5", "DD-r²SCAN": "over 2.5", "HISS": "over 2.5", "r²SCAN": "over 2.5"}, "emitted_light_eV": {"HSE06": 5.55, "DD-r²SCAN": 6.03, "HISS": 5.6, "r²SCAN": 5.6}, "its_width_at_0_K_eV": {"HSE06": 0.55, "DD-r²SCAN": 0.75, "HISS": 0.73, "r²SCAN": 0.57}, "absorbed_light_that_frees_the_carrier_eV": {"HSE06": 7.8, "DD-r²SCAN": 9.16, "HISS": 8.64}, "doubts_on_the_cross_section": "In HSE06 the capture releases over three times its relaxation energy, where one vibration gives far too little, and other routes usually take over. An attractive centre often captures much faster through its hydrogen-like states.", "direct_multiphonon_cross_section_at_300_K_cm²": {"HSE06": "under 1e-24", "DD-r²SCAN": "under 1e-24", "HISS": "under 1e-24", "r²SCAN": "under 1e-24"}, "in_HSE06": {"coupling_eV_per_u½Å": 0.013, "coupling_taken_at": "Mg_Si–Li_i(+1)", "Sommerfeld_factor_at_300_K": 25.0}}, "hole_capture": {"reaction": "Mg_Si–Li_i(0) + h⁺ → Mg_Si–Li_i(+1)", "centre": "neutral", "energy_released_eV": {"HSE06": 1.15, "DD-r²SCAN": 2.93, "HISS": 1.79, "r²SCAN": 0.32}, "barrier_rests_on_an_extended_curve_in": "HSE06, DD-r²SCAN and HISS", "barrier_on_the_curves_eV": {"HSE06": 0.0, "HISS": 0.02, "r²SCAN": 0.03}, "Marcus's_barrier_eV": {"HSE06": 0.0, "DD-r²SCAN": 0.3, "HISS": 0.01, "r²SCAN": 0.04}, "emitted_light_eV": {"DD-r²SCAN": 1.42, "HISS": 0.34}, "its_width_at_0_K_eV": {"DD-r²SCAN": 0.73}, "absorbed_light_that_frees_the_carrier_eV": {"HSE06": 2.27, "DD-r²SCAN": 4.55, "HISS": 3.38, "r²SCAN": 1.01}, "direct_multiphonon_cross_section_at_300_K_cm²": {"HSE06": 9.3e-15, "DD-r²SCAN": 7e-18, "HISS": 5.4e-15, "r²SCAN": 2.9e-15}, "its_range_among_the_hybrids_in_decades": 3.1, "in_HSE06": {"coupling_eV_per_u½Å": 0.023, "coupling_taken_at": "Mg_Si–Li_i(+1)", "Sommerfeld_factor_at_300_K": 1.0, "coefficient_at_300_K_cm³_per_s": 5.3e-08, "cross_section_cm²": {"150 K": 1.4e-14, "450 K": 7e-15}, "its_activation_energy_near_300_K_eV": -0.02}}, "agreement_between_methods": {"the_level_lies": {"in the gap's lower half": "HSE06, DD-r²SCAN, HISS and r²SCAN"}, "the_lower_barrier_on_the_curves_is": {"the hole's": "HSE06, DD-r²SCAN, HISS and r²SCAN"}, "the_electron's_capture_is": {"inverted": "HSE06, DD-r²SCAN, HISS and r²SCAN"}, "the_hole's_capture_is": {"inverted": "HSE06, DD-r²SCAN and HISS", "not inverted": "r²SCAN"}, "range_of_λ_among_the_hybrids_as_percent_of_its_mean": 31}, "atoms_in_HSE06": {"orbital_that_takes_the_carrier": "By Löwdin's projections at x = 0.5 and one k-point, which can make like atoms differ, it has 66% on O3 (mostly p), 8% on O4 (mostly p), 8% on O8 (mostly p) and 6% on O9 (mostly p), and 2% on the half of the atoms that is furthest from the defect.", "bonds_and_near_distances_that_change_most_Å_from_+1_to_0": ["O3–Mg1 1.959 → 1.825", "O3–Si1 1.673 → 1.558", "O7–Si1 1.591 → 1.636", "Si1–O9 1.591 → 1.635", "O2–Mg1 1.867 → 1.904", "Si1–O8 1.595 → 1.631"], "columns": "atom | place at x = 0, in Å from the defect's middle | move to x = 1, in Å | moments at x = 0 and 1, in μB | Bader charges likewise", "nearest_atoms": ["Li1 | -0.66 -1.11 0.00 | 0.04 -0.01 0.05 | 0.00 0.00 | 0.90 0.90", "Mg1 | 0.66 1.11 0.00 | -0.12 0.09 -0.03 | 0.03 0.01 | 1.75 1.75", "O1 | 0.59 -0.32 -1.19 | 0.00 -0.01 0.05 | 0.01 0.02 | -1.67 -1.67", "O2 | -0.57 0.36 1.19 | 0.02 -0.06 0.06 | 0.02 0.00 | -1.67 -1.67", "O3 | 0.07 2.81 -0.79 | -0.05 0.02 0.11 | 0.80 0.00 | -0.95 -1.66", "O4 | 2.40 1.50 0.81 | -0.05 -0.03 -0.04 | 0.81 0.82 | -0.95 -0.93", "O5 | -0.54 -3.03 0.66 | 0.00 -0.02 0.00 | 0.00 0.00 | -1.69 -1.69", "O6 | -2.39 -1.97 -0.64 | 0.02 0.01 0.00 | 0.00 0.00 | -1.69 -1.69", "Si1 | -1.11 3.12 -1.94 | 0.11 0.00 0.12 | 0.03 0.00 | 3.33 3.33", "O7 | -1.89 1.81 -2.38 | 0.02 0.03 0.04 | 0.00 0.00 | -1.67 -1.68", "O8 | -0.18 3.64 -3.13 | -0.07 0.01 -0.04 | 0.06 0.00 | -1.63 -1.68", "O9 | -2.03 4.15 -1.16 | -0.01 0.11 -0.13 | 0.05 0.00 | -1.64 -1.68"]}, "curves_in_HSE06": {"columns": "x | Q in u½Å | the cell's energy in eV above its own minimum, of Mg_Si–Li_i(+1) | of Mg_Si–Li_i(0). Brackets mark a point that the curve leaves out, as one charge's electrons are changing their state there or before it, and a dash one that wasn't obtained.", "points": ["-1.78 | -3.71 | 2.596 | –", "-1.29 | -2.70 | 1.394 | –", "-0.84 | -1.74 | 0.593 | (1.818)", "-0.40 | -0.83 | 0.137 | 1.247", "0.00 | 0.00 | 0.000 | 0.788", "0.25 | 0.52 | 0.055 | 0.520", "0.50 | 1.04 | 0.218 | 0.274", "0.75 | 1.56 | 0.477 | 0.075", "1.00 | 2.08 | (0.794) | 0.000", "1.35 | 2.80 | (1.280) | 0.154", "1.68 | 3.50 | (1.843) | 0.612", "2.01 | 4.20 | – | 1.410", "2.36 | 4.92 | – | 2.608"]}, "host_crystal": {"primitive_cell_Å": ["4.9192 0.0000 0.0000", "-2.4596 4.2602 0.0000", "0.0000 0.0000 5.4160"], "supercell_matrix": [[-2, 1, 0], [-2, -3, 0], [2, 1, 2]], "nearest_image_Å": 13, "means_over_directions_in_r²SCAN": {"optical_permittivity": 2.4, "static_permittivity": 4.5, "mean_longitudinal_optical_phonon_meV": 124}, "masses_of_one_band_and_valley_in_HSE06": {"electron": {"density_of_states": 0.49, "harmonic_mean": 0.49}, "hole": {"density_of_states": 4.2, "harmonic_mean": 3.0}}}, "notes_on_the_results": {"notes_with_values_in_HSE06_unless_they_name_another_method": ["In the search for starts Mg_Si–Li_i(+1) had another spin within 0.1 eV, so its spin is undecided.", "In HSE06 the carrier moves to other atoms on the way to the conduction band, and the curves follow it. Its first orbital might give a lower barrier.", "In HSE06 the curves leave out one or more points at or between the minima, from where the energy or slope breaks from their trend, so barriers beyond that are less sure.", "A level that involves a strongly relaxed state can depend on the cell. "]}, "run_times": ["HSE06 relaxation and search for lower electronic states in our DFT code, 3 runs (145 atoms): 23 to 46 s each on one H100.", "HSE06 in our DFT code: both charges' relaxations, the points of both curves, and the searches for lower electronic states (145 atoms): 170 s on one H100.", "HSE06 relaxation of the perfect supercell, and band edges in the primitive cell, in our DFT code (144 atoms): 15 s on one H200.", "HSE06 electron–phonon couplings with the band edges in our DFT code (145 atoms): 157 s on one H100.", "DD-r²SCAN in our DFT code: both charges' relaxations, the points of both curves, and the searches for lower electronic states (145 atoms): 374 s on one H100.", "DD-r²SCAN relaxation of the perfect supercell, and band edges in the primitive cell, in our DFT code (144 atoms): 14 s on one H200.", "HISS in our DFT code: both charges' relaxations, the points of both curves, and the searches for lower electronic states (145 atoms): 349 s on one H100.", "HISS relaxation of the perfect supercell, and band edges in the primitive cell, in our DFT code (144 atoms): 24 s on one H200.", "r²SCAN in our DFT code: both charges' relaxations, the points of both curves, and the searches for lower electronic states (145 atoms): 695 s on 32 vCPUs (Intel Xeon 6975P-C).", "r²SCAN relaxation of the perfect supercell, and band edges in the primitive cell, in our DFT code (144 atoms): 10 s on 32 vCPUs (AMD EPYC)."]}